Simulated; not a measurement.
{"formula": "ScNi2", "space_group": "Fd-3m", "property": "relaxed structure and ground state", "method": {"name": "PBEsol", "program": "dft", "in_general": "The crystal is relaxed with density functional theory in a plane-wave PAW code, using PBEsol, a GGA functional, with spin. DFT starts from a learned potential's guess (PET-MAD or PET-OMat) where that lies near the starting structure, and from the starting structure too where the guess goes far. A few collinear magnetic orders are tried wherever a moment survives, and the relaxation keeps the starting symmetry unless such an order lowers it. All this is at 0 K, for perfectly ordered crystals, without zero-point energy, spin–orbit coupling, a Hubbard U or long-range dispersion forces."}, "structure": {"origin_choice": 2, "cell": {"a": 6.811}, "sites": [["Sc", "8a", 0.125, 0.125, 0.125], ["Ni", "16d", 0.5, 0.5, 0.5]], "relaxed_in": "PBEsol", "starting_structure": "a measured one from the Crystallography Open Database", "before_relaxation": {"space_group": "Fd-3m", "origin_choice": 2, "cell": {"a": 6.906}, "sites": [["Sc", "8a", 0.125, 0.125, 0.125], ["Ni", "16d", 0.5, 0.5, 0.5]]}}, "values": {"volume_Å3_per_atom": 13.17, "density_g_per_cm3": 6.82, "formation_energy_eV_per_atom": -0.54, "band_gap_eV": 0.0, "magnetic_order": "none"}, "measured": ["Measured at an unlisted temperature: a = 6.906 Å (Izvestiya Akademii Nauk SSSR, Metally, page 203, 1984; COD 1522484). The relaxed volume is 4.1% smaller."], "notes_on_the_results": {"notes": ["Relaxed ScNi₂: space group Fd-3m, 6 atoms in the primitive cell, 13.17 Å³ per atom, 6.82 g/cm³", "Neighbours: Sc has 12 Ni at 2.82 Å and 4 Sc at 2.95 Å. Ni has 6 Ni at 2.41 Å and 6 Sc at 2.82 Å [icosahedron].", "Formation energy: −0.540 eV per atom, from hcp Sc (space group P6_3/mmc) and ferromagnetic fcc Ni (space group Fm-3m).", "Magnetism: no moments. No lower state came from starting with parallel spins.", "Band gap (PBEsol): none, so it is a metal. The density of states at the Fermi level, averaged over about 0.1 eV, is 0.64 per eV per atom."]}, "run_times": {"this_calculation": ["PBEsol single point, 5 runs (6 atoms): from 3 s (432 k-points, light settings) to 4 s (432 k-points, spin-polarised, light settings) on 4 vCPUs (AMD EPYC), summing to 19 s.", "PBEsol relaxation (6 atoms, 8×8×8 k-mesh, 6 steps): 6 s on 4 vCPUs (AMD EPYC).", "PBEsol single point with band energies (6 atoms, 8×8×8 k-mesh, bands at 108 k-points): 5 s on 4 vCPUs (AMD EPYC).", "Together these used 2.0 vCPU-minutes."]}}